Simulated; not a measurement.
{"formula": "ZrSnF6", "space_group": "P2/c", "property": "surface energy and band edges", "of": {"face": "(0 1 1)", "termination": "F (out of ZrF), with F at 1.32 Å, F at 1.56 Å, Zr (out of ZrF) at 1.81 Å and SnF at 2.00 Å beneath it as cut"}, "method": {"name": "r²SCAN+rVV10 on a slab, with HSE06 for the band edges that are marked so", "program": "dft", "known_error": "In our tests on ten faces, ionisation energies were on average 0.4 eV off in HSE06 and 0.8 in r²SCAN, and up to 1.1 and 1.7 too low (MgO), and seven faces' affinities 0.3 and 0.4 eV off on average, and up to 0.9 and 1.2; the surface energy is untested."}, "notes": ["The band edges are the crystal's own, and leave out the face's states in the gap.", "Layers, chains or molecules can stay where the learned potential left them, with forces under the limit, so the outer atoms' moves are unsure.", "The cut isn't flat, but goes round some atoms.", "The cut breaks 3.7 Sn–F (2.34 Å) and 3.7 Zr–F (2.27 Å) bonds per nm², besides 11.1 Sn–F (2.82 to 2.85 Å) contacts, for the two new faces together.", "The slab is bare and stoichiometric. A learned potential (PET-OMat) chose its cut and starting positions, from which r²SCAN+rVV10 relaxed it, with its middle held. A reconstruction may have been missed.", "The values leave out spin–orbit coupling.", "The remaining notes are on the crystal's structure and ground state.", "The gap of a halide in r²SCAN+rVV10 is typically 25 to 35% too narrow, by our tests."], "caution": "The crystal's structure or ground state is in some doubt; see the notes after the results.", "values": {"surface_energy_J_per_m2": 0.44, "ionisation_energy_eV": 7.93, "electron_affinity_eV": 3.68, "ionisation_energy_hse06_eV": 8.43, "electron_affinity_hse06_eV": 3.4, "gap_at_face_eV": 4.14, "empty_surface_states_below_conduction_bottom_eV": 0.11, "tensile_surface_stress_averaged_over_directions_N_per_m": 0.3, "outer_atoms_move_out_from_slab_middle_A": {"F": -0.02}}, "structure": {"cell": {"a": 6.614, "b": 5.128, "c": 7.319, "beta": 120.01}, "sites": [["Zr", "2e", 0, 0.02, 0.25], ["Sn", "2f", 0.5, 0.5294, 0.25], ["F", "4g", 0.1074, 0.1955, 0.0262], ["F", "4g", 0.2351, 0.3075, 0.4157], ["F", "4g", 0.3083, 0.1689, 0.8099]], "relaxed_in": "r²SCAN+rVV10", "starting_structure": "a measured one from the Crystallography Open Database", "slab": {"atoms": 80, "thickness_A": 19.9, "surface_cell": {"a": 6.61, "b": 8.67, "gamma": 70.1}}}, "ground_state": {"method": "r²SCAN+rVV10", "program": "dft", "energy_above_hull_meV_per_atom": 0, "magnetic_order": "none"}, "notes_on_the_results": {"notes": ["Another cut of this face gives 0.49 J/m².", "The remaining notes are on the crystal's structure and ground state.", "Only estimates put some other structures of this formula higher, so one may still be lower. They rest partly on a stored DFT result in the DFT code's r²SCAN, shifted by a fit to the scale of the DFT code's r²SCAN+rVV10, and partly on a structure that a learned potential relaxed, and DFT didn't."]}, "run_times": {"this_property": ["The learned potential PET-OMat, first guess at the structure, which DFT may not use (16 atoms): 13 s on 4 vCPUs (AMD EPYC).", "The learned potential PET-OMat, screening and relaxations of candidate slabs, 3 runs (at most 128 atoms): from 97 s (1 face) to 12 min (15 faces) on 16 vCPUs, summing to 16 min.", "r²SCAN+rVV10 relaxation in a fixed cell (32 atoms, 9 k-points, cell with vacuum, 7 steps): 71 s on 4 vCPUs (Intel Xeon Platinum 8375C).", "r²SCAN+rVV10 relaxation in a fixed cell, 7 runs (cell with vacuum): from 22 s (48 atoms, 9 k-points, 6 steps) to 56 s (80 atoms, 6 k-points, 9 steps) on 16 vCPUs (AMD EPYC), summing to 4.4 min.", "r²SCAN+rVV10 single point, 11 runs (cell with vacuum): from 10 s (32 atoms, 6 k-points) to 50 s (80 atoms, 12 k-points) on 16 vCPUs (AMD EPYC), summing to 4.0 min.", "r²SCAN+rVV10 single point, 4 runs: from 8 s (16 atoms, 60 k-points) to 40 s (32 atoms, 4 k-points, cell with vacuum) on 4 vCPUs (AMD EPYC), summing to 73 s.", "r²SCAN+rVV10 single point with band energies, 4 runs (cell with vacuum): from 28 s (48 atoms, 12 k-points, bands at 20 k-points) to 77 s (80 atoms, 12 k-points, bands at 20 k-points) on 16 vCPUs (AMD EPYC), summing to 3.6 min.", "r²SCAN+rVV10 single point with band energies, 2 runs (16 atoms, bands at 1 k-point): 9 s (30 k-points) and 10 s (36 k-points) on 4 vCPUs (AMD EPYC).", "HSE06 single point with band energies (16 atoms, 30 k-points, bands at 2 k-points): 18 s on 16 vCPUs (AMD EPYC).", "HSE06 single point, 4 runs (cell with vacuum): from 2.9 min (32 atoms, 4 k-points) to 12 min (48 atoms, 4 k-points) on 16 vCPUs (AMD EPYC), summing to 27 min.", "Together these used 15 vCPU-hours.", "These runs were for 4 cuts of its faces together."]}}